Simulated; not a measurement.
{"formula": "Rb2Cu2SeS", "space_group": "Amm2", "property": "spin–orbit splittings at the band edges", "method": {"name": "r²SCAN with spin–orbit coupling", "program": "dft", "known_error": "In our tests on 11 semiconductors with no atom heavier than tellurium, r²SCAN's split-off energies were typically 5% under the measured ones (in Carrier and Wei, arXiv:cond-mat/0403409), while its gaps are usually too narrow, and its spin splittings have had only one test against measurement (Sakano et al., arXiv:1205.3005)."}, "notes": ["The bands, and so the gap, were made self-consistent with spin–orbit coupling, with no atom moved.", "Coordinates of k are in the reciprocal axes of the conventional cell.", "The remaining notes are on the crystal's structure and ground state.", "r²SCAN+rVV10 puts Cu's and Ag's filled d levels too high, so such a compound's gap is typically 0.6 to 1.1 eV too narrow, and can close."], "values": {"r²SCAN_gap_without_the_coupling_eV": 1.76, "r²SCAN_gap_with_the_coupling_eV": 1.75, "valence_top_at": "zone-boundary point k = (0, 0, 1)", "conduction_bottom_at": "Γ", "valence_spin_splitting_meV": 0, "valence_spin_splitting_coefficient_α_eV_Å": 0.06, "conduction_spin_splitting_meV": 0, "conduction_spin_splitting_coefficient_α_eV_Å": "under 0.05"}, "structure": {"cell": {"a": 4.972, "b": 5.009, "c": 14.7}, "sites": [["Rb", "2a", 0, 0, 0], ["Rb", "2b", 0.5, 0, 0.2944], ["Cu", "4c", 0.2512, 0, 0.6401], ["Se", "2a", 0, 0, 0.7688], ["S", "2b", 0.5, 0, 0.5209]], "relaxed_in": "r²SCAN+rVV10", "starting_structure": "a calculated one from the Open Quantum Materials Database"}, "ground_state": {"method": "r²SCAN+rVV10", "program": "dft", "energy_above_hull_meV_per_atom": 2, "magnetic_order": "none"}, "notes_on_the_results": {"notes": ["Without the coupling, neither edge is a threefold level that lies clear of the other bands, so no split-off energy is given.", "Spins at the valence edge: the band's two branches lie within 1 meV of each other. Near the zone-boundary point k = (0, 0, 1) they part by 2αk, with a linear coefficient α of 0.06 eV Å along [1 0 0] and next to nothing across it. The spins keep mostly to one axis, along [0 1 0]. Their component along it makes up 100% of their squared length, with each direction of k weighted by its splitting squared. Rashba's pattern makes up 54% of the spins' squared length, with the same weights.", "Spins at the conduction edge: the band's two branches lie within 1 meV of each other. Near Γ they have no splitting that is linear in k, or one with a coefficient under 0.05 eV Å. The fit gives about 0.008, which is too small to be resolved here."]}, "run_times": {"this_property": ["r²SCAN single point, 2 runs (6 atoms): 9 s (75 k-points) and 15 s (216 k-points) on 4 vCPUs (AMD EPYC).", "r²SCAN single point with band energies, 2 runs (6 atoms, 75 k-points): 8 s (bands at 15 k-points) and 19 s (bands at 83 k-points) on 4 vCPUs (AMD EPYC).", "r²SCAN+SOC single point with band energies (6 atoms, 75 k-points, with a search for the band edges over many further k-points): 24 s on 16 vCPUs (AMD EPYC).", "Together these used 9.8 vCPU-minutes."]}}